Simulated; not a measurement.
{"material": "amorphous Si₂₀Te₅₀S₃₀", "nominal_atomic_percent": {"S": 30.0, "Si": 20.0, "Te": 50.0}, "how_its_cells_were_made": "A learned potential (a NEP) cooled 6 melts of about 100 atoms (starting temperature 1200 K) at 0.7 K/ps, under 0.3 GPa, and another, PET-MAD, annealed them. VASP, in r²SCAN+rVV10 without spin, then relaxed each glass's atoms and volume at 0 K. The melts were cooled under a load, which was chosen to bring six trial glasses near their measured densities. So fast a quench leaves more disorder than a real glass has, and the composition may really crystallise or unmix.", "cells": 6, "density": {"method": "The volume that VASP's r²SCAN+rVV10 gave after the learned potential's quench.", "known_error": "It was about 4% under the measured density in 32 chalcogenide glasses and films.", "g_per_cm3": 3.98}, "thermal_conductivity": {"method": "Calculated by the harmonic theory of Allen and Feldman, in r²SCAN+rVV10 without spin, by our plane-wave PAW DFT code. That relaxed each cell's atoms again at its volume, to 0.003 eV/Å, and found its force constants by perturbation theory, at 300 eV and Γ. They were interpolated to 4×4×4 wavevectors, with the long-ranged forces of the Born charges. Those forces are left out in cells 1 and 4, and the levels there are smeared by 0.05 eV. A mode's diffusivity sums its couplings to the others by the heat flux, and we gave that sum's delta function a Gaussian's standard deviation of 0.44 to 0.46 meV, which is four spacings of the lower half of the modes. The modes have Bose–Einstein statistics, and the structure is frozen at every temperature. Anharmonicity, the long free paths of sound waves, any electrons' heat and a film's interfaces are left out.", "known_error": "It usually reads low, and it failed its check on changes. For about 35 chalcogenide glasses and films at room temperature, it gave a median of about 0.75 of the measured value, and 0.6 to 1.15 for eight in ten. Most bulk selenides read about 0.7, as did Ge₂Sb₂Te₅, the best-measured film, while one laboratory's films and two Te-rich glasses mostly read high. It followed the changes among bulk Ge–Ga–Se glasses, but among like tellurides it did worse than assuming none. Other temperatures are unchecked, and many such glasses soften or crystallise below 600 K.", "numerical_tests": "In tests on about ten chalcogenide cells, another k-point moved the value at 300 K by up to 4%, and the recommended 500 eV by about 1% at most. Leaving out the Born charges' forces lowered it by 2 to 6%. VASP's force constants, with our own sum, gave 7% more in one cell. Twice the atoms moved GeSe₂'s by −1 ± 3%.", "cautions": ["Some of these results are doubtful; see the notes after them."], "at_300_k_w_per_m_k": 0.127, "its_standard_error_over_the_cells": 0.003, "by_cell_at_300_k_w_per_m_k": {"1": 0.12, "2": 0.136, "3": 0.136, "4": 0.124, "5": 0.127, "6": 0.117}, "thermal_diffusivity_at_300_k_mm2_per_s": 0.112, "by_temperature_w_per_m_k": {"100 K": 0.111, "150 K": 0.118, "200 K": 0.122, "250 K": 0.125, "300 K": 0.127, "400 K": 0.129, "500 K": 0.13, "600 K": 0.13}, "notes_on_the_results": {"cautions": ["In cell 5, some interpolated modes away from Γ are imaginary, and are left out.", "Cell 1: Its response to a field was very uneven, or off by over 10% by the program's estimate, so it was run again without the field.", "Cell 4: Its response to a field was very uneven, or off by over 10% by the program's estimate, so it was run again without the field."]}}, "minimum_thermal_conductivity": {"method": "Cahill and Pohl's formula, for comparison, with the speeds of sound from Voigt's averages of VASP's r²SCAN+rVV10 elastic constants. For those a learned potential proposed how the ions follow a strain.", "known_error": "It reads high. For about 35 chalcogenides, the value at 300 K was a median 1.3 times the measured one, and 1.1 to 2.1 for eight in ten. Such cells' Young's moduli average about 14% under the measured ones, so the speeds are probably a little low.", "longitudinal_and_transverse_speeds_km_per_s": [2.26, 1.24], "at_300_k_w_per_m_k": 0.25, "at_high_temperature_w_per_m_k": 0.26}, "thermodynamics": {"method": "Our harmonic sums over the same r²SCAN+rVV10 modes of our DFT code, at constant volume.", "known_error": "They weren't checked against measurements. They leave out anharmonicity, expansion, the glass transition and the configurational entropy.", "heat_capacity_j_per_g_k": {"100 K": 0.196, "150 K": 0.233, "200 K": 0.257, "250 K": 0.273, "300 K": 0.283, "400 K": 0.296, "500 K": 0.302, "600 K": 0.306}, "vibrational_entropy_at_300_k_j_per_k_and_mole_of_atoms": 38.8, "zero_point_energy_mev_per_atom": 36.0}, "vibrations": {"method": "Our sums over the same harmonic r²SCAN+rVV10 modes and Allen–Feldman diffusivities of our DFT code, with the cells pooled. A participation ratio is 1 where all atoms share a mode's energy equally.", "known_error": "They weren't checked against measurements. In four cells of various glasses, VASP's wavenumbers agreed within about 5 cm⁻¹ (root mean square). So small a cell describes the lowest band poorly, and overstates a localised mode's participation ratio.", "columns": ["per cent of the modes", "their mean diffusivity in mm²/s", "per cent of the conductivity at 300 K", "their mean participation ratio at Γ", "per cent of the infrared intensity at Γ, by the Born charges of cells 2, 3, 5 and 6"], "by_wavenumber_per_cm": {"0 to 50": [18.5, 0.263, 48.2, 0.32, 1.8], "50 to 100": [21.9, 0.138, 29.6, 0.31, 4.2], "100 to 150": [13.7, 0.068, 9.1, 0.22, 4.3], "150 to 200": [14.7, 0.043, 5.9, 0.15, 2.9], "200 to 250": [4.3, 0.044, 1.7, 0.15, 1.1], "250 to 300": [2.3, 0.022, 0.4, 0.11, 0.9], "300 to 350": [2.7, 0.01, 0.2, 0.07, 3.5], "350 to 400": [3.4, 0.012, 0.3, 0.07, 5.4], "400 to 450": [6.0, 0.016, 0.7, 0.09, 23.3], "450 to 500": [3.4, 0.104, 2.3, 0.12, 29.3], "500 to 550": [3.6, 0.041, 0.9, 0.1, 12.9], "550 to 600": [4.7, 0.025, 0.6, 0.1, 10.2], "600 to 650": [0.7, 0.002, 0.0, 0.05, 0.3]}}, "dielectric_response": {"method": "Perturbation theory in r²SCAN+rVV10 by our DFT code, on one shifted k-point, with the ions' part from the harmonic modes at Γ. One soft mode can dominate that part in a cell, so these are medians over cells 2, 3, 5 and 6.", "known_error": "These weren't checked against measurements, and defect levels in a quenched cell's gap can inflate them. In 99 chalcogenide cells the electronic constant was a median 6% above that of a method in VASP, and the static one 9%. In cells 2, 3 and 5, the program warned that the k-points may be too few for this response.", "electronic_dielectric_constant": 8.19, "static_dielectric_constant": 14.8, "mean_born_charges_e": {"S": -1.53, "Si": 2.53, "Te": -0.09}}, "run_times": ["r²SCAN+rVV10 relaxation, perturbation theory with a field and Allen–Feldman sums in our DFT code, 6 runs (100 atoms): 602 to 996 s each on 16 vCPUs (AMD EPYC).", "r²SCAN+rVV10 relaxation, perturbation theory and Allen–Feldman sums in our DFT code, 2 runs (100 atoms): 691 to 827 s each on 16 vCPUs (AMD EPYC)."]}